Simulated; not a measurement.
{"formula": "RhCuSi", "space_group": "P4/nmm", "property": "band gap", "method": {"name": "HSE06, without phonons or spin–orbit coupling", "program": "dft", "known_error": "In our tests HSE06 closed several narrow gaps, of up to 0.3 eV, and an optical one of 0.75 eV. A zero can also be false where the real crystal has a lower symmetry."}, "structure": {"origin_choice": 2, "cell": {"a": 3.49, "c": 6.179}, "sites": [["Rh", "2c", 0.25, 0.25, 0.3514], ["Cu", "2a", 0.75, 0.25, 0], ["Si", "2c", 0.25, 0.25, 0.7266]], "relaxed_in": "r²SCAN", "starting_structure": "a calculated one from the Alexandria database"}, "values": {"band_gap_eV": 0.0}, "ground_state": {"method": "r²SCAN", "program": "dft", "energy_above_hull_meV_per_atom": 35, "band_gap_eV": 0.0, "magnetic_order": "none"}, "run_times": {"this_property": ["HSE06 single point with band energies (6 atoms, 216 k-points, bands at 4 k-points): 13 s on 16 vCPUs (AMD EPYC)."]}}